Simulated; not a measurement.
{"step": "cyclo[CCCH2CH2CCCHCH]* → cyclo[CCCH2CHCCCHCH]* + H*", "face": "Ir(100)", "about": "Part of a network of reactions for the thermal atomic layer deposition of Ir on itself. The slab was cut from the crystal at rev-vdW-DF2's lattice (a = 3.859 Å), and is 7.7 Å thick, with its lowest 60% of atoms held. In rev-vdW-DF2 its surface energy is 22% above that of the lowest face that was tried, (111). In rev-vdW-DF2's tests of this slab with Cl, CO and an adatom, a finer k-mesh than the energies' moved an energy of adsorption by up to 0.009 eV (0.5%), a wider cell (where the site was the same) by 0.02 eV (0.9%), and more held layers by 0.06 eV (3.3%), where the percentages are of those energies' mean size. This face is as it was cut. A real clean Ir(100) takes on a denser, nearly hexagonal top layer, which many adsorbates undo, and which wasn't calculated.", "method": "Plane-wave PAW DFT in our DFT code. rev-vdW-DF2 made the structures and vibrations, from starts that learned potentials proposed, and r²SCAN+rVV10, optB88-vdW and RPBE are single points on those structures. optB88-vdW is close kin to rev-vdW-DF2, so their agreement shows little, and RPBE has no dispersion, so it binds large fragments too weakly. A star marks what is adsorbed. Each fragment is alone in its cell on a clean face, where a film that grows is crowded and rough. Energies are electronic, with no zero-point energy unless they say so. The slab is Ir80, with its lowest 48 atoms held, in a cell of 1.19 nm² by 25 Å, with a dipole correction. Its k-mesh is 2×2 shifted for structures and 3×3 shifted for energies, which are extrapolated from a Gaussian smearing of 0.2 eV. Each energy had a search for lower electronic states. rev-vdW-DF2's also tested for a magnet, and the other methods have spin only where it found one. Wavenumbers are with the slab held still, so by the reduced mass the stretch of a bond to one of its atoms is too low, by up to about half where that atom is much the lighter. Reactants and products are each at their lowest found, and apart, from runs that aren't among those timed here. Atoms count as bonded within 1.22 times the sum of their covalent radii plus 0.1 Å, and hollows of different stacking aren't told apart.", "search": "The learned potential PET-MAD began 18 scans and 40 guesses with the bonds half made, and refined the lowest, which it also tried at 24 other places. Another learned potential climbed from 32 copies of the lowest tops. DFT tried 2 of the lowest paths, and a lower one may exist. Moves between sites and conformers are taken to be faster than the step. One calculator jumped between all these structures, which is the likely cause of any warning on its trajectory's energy.", "known_errors": ["Against 15 barriers of small molecules on Ru, Rh, Ir and NiAl, derived from measurements (three are those of functionals that match molecular beams, one of them RPBE), the mean absolute error was 0.41 eV (46% of the mean size) in rev-vdW-DF2, 0.50 (55%) in r²SCAN+rVV10, 0.35 (39%) in optB88-vdW and 0.16 (18%) in RPBE. On average rev-vdW-DF2 put the 7 from the gas 0.56 eV (77%) too low, the 5 splittings on the surface 0.29 eV (31%) too low and the 3 recombinations 0.28 eV (22%) too high. In rev-vdW-DF2, 29 differences between them of over 0.2 eV (0.87 on average) were 58% off, and 86% had the right sign. So rev-vdW-DF2 missed our pass mark (0.2 eV and 25%, with differences under 50% off and 85% right in sign). RPBE met it. Trends between faces are barely tested. No measured case had a halogen, a precursor or a large ligand, or was on Mo or a silicide.", "A random 162 steps were searched again on PET-MAD alone, about three times as hard and from another seed. In rev-vdW-DF2 its top was over 0.1 eV lower (about 14% of a typical barrier) in 24, and that much higher in 11. Only 10 of the lower ones were converged saddles that lead to the products, and those were at most 0.5 eV lower.", "As a test of the program alone, VASP made r²SCAN+rVV10 single points on the same structures for 1099 steps of smaller fragments without spin. Its barriers differed from our DFT code's by a mean 0.004 eV (0.6% of their mean size), and by at most 0.03."], "outcome": "The top is a saddle that was converged on DFT's forces, with a negative curvature along its mode. DFT relaxations from its two sides gave the structures before and after it. Those could stop at 0.05 eV/Å, so either may be a shelf and no true minimum.", "top_above_the_reactants_eV": {"rev-vdW-DF2": 0.92, "r²SCAN+rVV10": 0.89, "optB88-vdW": 1.01, "RPBE": 1.05, "range": "0.16 eV, 17% of their mean size (0.12 eV without RPBE)"}, "reaction_energy_eV": {"rev-vdW-DF2": -0.08, "r²SCAN+rVV10": -0.2, "optB88-vdW": 0.0, "RPBE": 0.04, "range": "0.24 eV, of values near zero (0.20 eV without RPBE)", "signs": "differ, but only by RPBE's"}, "rates": {"about": "By transition-state theory, at kT/h over the highest in free energy of the top and the two sides, with no tunnelling, diffusion or count of equivalent paths. Where two fragments meet, a constant is per site, and is to be multiplied by both coverages. The adsorbate's atoms vibrate harmonically on a rigid slab, with imaginary modes and those under 50 cm⁻¹ raised to that, which understates the entropy of what is loosely bound.", "°C": [200, 300, 400], "forward": {"rev-vdW-DF2_zero_point_change_to_the_top_eV": -0.17, "rev-vdW-DF2_prefactor_over_the_top_at_300_°C_per_s": "5.0e+12", "log10_rate_constant_per_s": {"rev-vdW-DF2": [4.6, 6.1, 7.1], "r²SCAN+rVV10": [5.0, 6.3, 7.3], "optB88-vdW": [3.7, 5.3, 6.4], "RPBE": [3.3, 5.0, 6.2], "range": [1.7, 1.3, 1.1], "range_without_RPBE": [1.3, 1.0, 0.9]}}, "backward": {"rev-vdW-DF2_zero_point_change_to_the_top_eV": -0.03, "rev-vdW-DF2_prefactor_over_the_top_at_300_°C_per_s": "7.5e+12", "log10_rate_constant_per_s": {"rev-vdW-DF2": [2.5, 4.3, 5.6], "r²SCAN+rVV10": [1.5, 3.5, 4.9], "optB88-vdW": [2.4, 4.3, 5.6], "RPBE": [2.5, 4.3, 5.6], "range": [1.0, 0.8, 0.7], "range_without_RPBE": [1.0, 0.8, 0.7]}}}, "in_rev-vdW-DF2": {"apart": {"cyclo[CCCH2CH2CCCHCH]*": "C to 2 Ir (×4); C to 1 Ir (×2)", "cyclo[CCCH2CHCCCHCH]*": "C to 2 Ir (×4); C to 1 Ir (×3)", "H*": "H to 2 Ir"}, "along_the_path": {"before": {"eV_against_the_top_on_the_structures_mesh": -0.94, "parting_C3–H4_Å": 1.1, "bonded": "C to 2 Ir (×4); C to 1 Ir (×2)"}, "top": {"eV_against_the_top_on_the_structures_mesh": 0.0, "parting_C3–H4_Å": 1.35, "bonded": "C to 2 Ir (×4); C to 1 Ir (×3); H to 1 Ir"}, "after": {"eV_against_the_top_on_the_structures_mesh": -0.98, "parting_C3–H4_Å": 3.25, "bonded": "C to 2 Ir (×4); C to 1 Ir (×3); H to 2 Ir"}}, "at_the_top": {"bonds_to_the_slab_Å": {"C1–Ir(s)": [2.09, 2.18], "C2–Ir(s)": [2.06, 2.14], "C3–Ir(s)": [2.34], "H4–Ir(s)": [1.95], "C9–Ir(s)": [2.1, 2.15], "C10–Ir(s)": [2.05, 2.17], "C11–Ir(s)": [2.18], "C13–Ir(s)": [2.18]}, "own_bonds_Å": {"C1–C2": 1.44, "C2–C3": 1.49, "C3–H4": 1.35, "C3–C6": 1.54, "C6–C9": 1.53, "C9–C10": 1.44, "C10–C11": 1.45, "C1–C13": 1.46, "C11–C13": 1.45}, "bader_charge_e": -0.65, "bader_charges_e": {"C1": -0.2, "C2": -0.22, "C3": -0.07, "C6": 0.05, "C9": -0.21, "C10": -0.21, "C11": -0.07, "C13": -0.06}, "work_function_eV": {"clean": 5.81, "with_it": 4.65}, "d_band_centre_of_the_bonded_atoms_when_clean_eV": -2.02, "largest_move_of_a_slab_atom_Å": 0.34, "wavenumbers_cm-1": "638i 189 240 252 283 339 356 392 410 432 446 477 546 630 662 729 785 801 843 857 869 910 912 982 1001 1025 1043 1097 1140 1190 1253 1283 1288 1311 1326 1350 1410 2937 2968 2990 3049 3061", "structure_Å": "C1 0.00 0.00 1.58; C2 -1.44 -0.04 1.54; C3 -2.41 -0.88 2.31; H4 -3.39 -1.19 1.43; H5 -3.16 -0.31 2.88; C6 -1.99 -2.27 2.82; H7 -1.31 -2.22 3.69; H8 -2.90 -2.81 3.12; C9 -1.33 -2.92 1.60; C10 0.10 -3.00 1.56; C11 1.06 -2.20 2.32; H12 1.98 -2.66 2.69; C13 0.99 -0.76 2.34; H14 1.87 -0.23 2.72; Ir(s) 0.93 -1.46 0.27; Ir(s) 0.72 1.28 0.10; Ir(s) -2.00 -1.53 0.10; Ir(s) -2.01 1.30 0.09; Ir(s) -2.02 -4.21 0.10; Ir(s) 0.74 -4.26 0.09"}}, "run_times": ["a search for a fragment's poses with the learned potential PET-MAD (94 atoms): 715 s on 16 vCPUs (AMD EPYC).", "a search for a step's saddles with the learned potential PET-MAD (94 atoms): 1,142 s on 16 vCPUs (AMD EPYC).", "rev-vdW-DF2 search for a saddle and its ends in our DFT code, with the learned potential PET-MAD choosing the steps, 2 runs (94 atoms): 915 to 1,586 s each on 16 vCPUs (AMD EPYC, Intel Xeon).", "rev-vdW-DF2 relaxation of a slab in our DFT code (80 atoms): 58 s on 16 vCPUs (Intel Xeon).", "rev-vdW-DF2 single point on a slab in our DFT code, with a search for lower electronic states, 3 runs (80 to 94 atoms): 29 to 744 s each on 16 vCPUs (AMD EPYC).", "r²SCAN+rVV10 single point on a slab in our DFT code, with a search for lower electronic states, 2 runs (80 to 94 atoms): 193 to 508 s each on 16 vCPUs (AMD EPYC, Intel Xeon).", "optB88-vdW single point on a slab in our DFT code, with a search for lower electronic states, 2 runs (80 to 94 atoms): 49 to 110 s each on 16 vCPUs (AMD EPYC).", "RPBE single point on a slab in our DFT code, with a search for lower electronic states, 2 runs (80 to 94 atoms): 56 to 127 s each on 16 vCPUs (AMD EPYC, Intel Xeon).", "searches for saddles and their ends with a learned potential, and not DFT (94 atoms): 15 s on one shared H100.", "rev-vdW-DF2 force constants of an adsorbate by finite differences in our DFT code, 3 runs (94 atoms): 591 to 965 s each on 16 vCPUs (AMD EPYC, Intel Xeon)."]}